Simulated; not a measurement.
{"formula": "BaIrIn5", "space_group": "P4/mmm", "property": "plasma frequency and Fermi velocity", "method": {"name": "r²SCAN", "program": "The DFT code and BoltzTraP2 26.3.1", "known_error": "In our tests on 28 metals, its plasma frequencies missed the measured ones by 13% in the median and were mostly too high, most of all in the magnets Fe and FeSn, at 1.7 and 2.6 times the measured."}, "notes": ["BoltzTraP2 interpolated the bands from 288 irreducible k-points. The sums over the Fermi surface are at 300 K, without spin–orbit coupling. The plasma frequency is Drude's, unscreened. All electrons are taken to have one mean free path λ, which isn't calculated. Correlations that make electrons heavier are left out."], "values": {"plasma_frequency_eV": 4.38, "rms_fermi_velocity_1e5_m_per_s": 7.44, "resistivity_times_mean_free_path_1e-16_ohm_m2": 19.8, "lowest_plasma_frequency_eV": 3.75, "highest_plasma_frequency_eV": 4.67, "resistivity_times_mean_free_path_along_best_axis_1e-16_ohm_m2": 17.4, "resistivity_times_mean_free_path_along_worst_axis_1e-16_ohm_m2": 27.6}, "structure": {"cell": {"a": 4.803, "c": 7.864}, "sites": [["Ba", "1a", 0, 0, 0], ["Ir", "1b", 0, 0, 0.5], ["In", "1c", 0.5, 0.5, 0], ["In", "4i", 0, 0.5, 0.3139]], "relaxed_in": "r²SCAN", "starting_structure": "a calculated one from the Alexandria database"}, "ground_state": {"method": "r²SCAN", "program": "dft", "energy_above_hull_meV_per_atom": 93, "magnetic_order": "none"}, "notes_on_the_results": {"notes": ["The plasma frequency is 4.67 eV in the ab plane and 3.75 along c, with a root mean square of 4.38. On their own k-mesh, these sums have 0.34 states per eV and atom at the Fermi level.", "The resistivity times λ is 17.4 × 10⁻¹⁶ Ω m² in the ab plane and 27.6 along c, with a harmonic mean of 19.8."]}, "run_times": {"this_property": ["r²SCAN single point with band energies, 2 runs (7 atoms, 256 k-points): 14 s (bands at 50 k-points) and 15 s (bands at 126 k-points) on 4 vCPUs (Intel Xeon).", "r²SCAN single point with band energies, 3 runs (7 atoms, 256 k-points): from 7 s (bands at 288 k-points) to 19 s (bands at 320 k-points) on 16 vCPUs, summing to 41 s.", "BoltzTraP2, band interpolation and Boltzmann transport, 3 runs (7 atoms, 4 bands): from 6 s (50 irreducible k-points) to 7 s (288 irreducible k-points) on 4 vCPUs (Intel Xeon), summing to 20 s.", "Together these used 14 vCPU-minutes."]}}